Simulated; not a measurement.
{"formula": "Bi4MgO9", "space_group": "P2/c", "property": "band gap", "method": {"name": "HSE06, without phonons or spin–orbit coupling, but for the values that name the coupling", "program": "dft", "known_error": "In our tests on 150 semiconductors to which it gave 1 to 4 eV, HSE06 missed the measured gap by 0.3 eV on average, and was up to about 1 eV too narrow in ionic ones."}, "notes": ["The change that spin–orbit coupling makes to the gap is from HSE06 made self-consistent with it.", "Coordinates of k are in the reciprocal axes of the conventional cell."], "structure": {"cell": {"a": 8.258, "b": 5.659, "c": 11.153, "beta": 130.19}, "sites": [["Bi", "4g", 0.2007, 0.1928, 0.0534], ["Bi", "4g", 0.3741, 0.2682, 0.8515], ["Mg", "2e", 0, 0.2687, 0.25], ["O", "2f", 0.5, 0.0618, 0.25], ["O", "4g", 0.1282, 0.1391, 0.6141], ["O", "4g", 0.1875, 0.3842, 0.2022], ["O", "4g", 0.2405, 0.0095, 0.4132], ["O", "4g", 0.2566, 0.4631, 0.9566]], "relaxed_in": "r²SCAN", "starting_structure": "a calculated one from the Materials Project"}, "values": {"band_gap_eV": 2.38, "gap_type": "indirect", "valence_top_at": "zone-boundary point k = (0, 0.5, 0)", "conduction_bottom_at": "zone-boundary point k = (0.5, 0.5, 0)", "least_direct_gap_eV": 2.56, "least_direct_gap_at": "zone-boundary point k = (0.5, 0.5, 0)", "band_gap_with_spin_orbit_eV": 2.39, "least_direct_gap_with_spin_orbit_eV": 2.57}, "ground_state": {"method": "r²SCAN", "program": "dft", "energy_above_hull_meV_per_atom": 68, "band_gap_eV": 1.59, "band_gap_with_spin_orbit_eV": 1.59, "magnetic_order": "none"}, "run_times": {"this_property": ["HSE06 single point with band energies, 2 runs (28 atoms): 27 s (12 k-points, bands at 2 k-points) and 54 s (24 k-points, bands at 5 k-points) on 16 vCPUs (AMD EPYC).", "HSE06+SOC single point with band energies (28 atoms, 12 k-points, bands at 2 k-points): 2.3 min on 32 vCPUs (AMD EPYC).", "Together these used 95 vCPU-minutes."]}}